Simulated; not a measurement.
{"material": "amorphous Ge₂₂Sb₂₂Se₅₆", "family": "selector and phase-change alloys", "design": {"base": "Se", "second": "Sb", "second_percent": 22, "third": "Ge", "third_percent": 22, "fourth": null, "fourth_percent": 0}, "nominal_atomic_percent": {"Ge": 22.0, "Sb": 22.0, "Se": 56.0}, "method": "One cell of this glass, which learned potentials quenched from the melt and DFT then relaxed. One cell's values scatter about the glass's. The melts were cooled under a load, which was chosen to bring six trial glasses near their measured densities. So fast a quench leaves more disorder than a real glass has, and the composition may really crystallise or unmix. VASP then calculated the cells in r²SCAN+rVV10 at one k-point, without spin. A learned potential proposes how the ions follow a strain or a field, and directions in which it slides are pinned. That can leave one cell's modulus a fifth too high. The moduli are Voigt's averages, an upper bound. Neighbours are counted within 0.4 Å of the sum of their covalent radii but not across four-membered rings, and their means are over the atoms. The mean bond length averages each kind of bond's median. The formation energy is from the elements' crystals and molecules, with no correction. The electrons' responses are plain r²SCAN's. The spectrum is of independent electrons on a finer mesh, with the empty bands raised by HSE06's shift. Tauc's line is fitted where α is 100,000 to 400,000 per cm. The index is at 1550 nm, from that spectrum alone. The index leaves out the defects' absorption, below the Tauc gap or under 0.25 eV in r²SCAN. A nearly gapless cell's index can be a fifth from the others'.", "check_against_measurements": {"summary": "Against measurements on chalcogenide films and glasses, this method's mean error, and its root-mean-square error in a change, were: density 3% low and 4% (32 cases, and 1 with no value); Young's modulus 14% low and 20% (32 cases); index 7% high and 11% (18 cases); dielectric constant κ 4% high and 24% (8 cases, and 2 with no value); Tauc gap 22% low and 29% (27 cases). Over amorphous materials of all sorts, they were 1% high and 2% for 50 bond lengths, and 1% high and 13% for 53 coordination numbers. Between like materials the Tauc gap did no better than predicting no change. There were too few cases to judge dielectric constant κ. No formation energy or thermal conductivity was compared.", "properties": {"density": {"bar": "met", "least_change_taken_as_resolved": "10%"}, "Young's modulus": {"bar": "missed, with an error in a change of 20%, against a bar of 13% and 44% for predicting no change", "least_change_taken_as_resolved": "22%"}, "refractive index": {"bar": "missed, with an error in a change of 11%, against a bar of 3.5% and 22% for predicting no change", "least_change_taken_as_resolved": "13%"}, "mean bond length": {"bar": "missed, with an error in a change of 2.7% among films, against a bar of 2% and 22% for predicting no change", "least_change_taken_as_resolved": "4%"}, "mean coordination number": {"bar": "missed, with an error in a change of 13% (15% among films), against a bar of 10% and 69% for predicting no change", "least_change_taken_as_resolved": "17%"}}, "failed": {"Tauc gap, between like materials": "an error in a change of 29%, against a bar of 9% and 24% for predicting no change"}}, "atoms_in_the_cell": {"Ge": 22, "Sb": 22, "Se": 56}, "density_g_per_cm3": 4.954, "youngs_modulus_gpa": 22.017, "mean_coordination": 2.76, "mean_bond_length_angstrom": 2.538, "formation_energy_ev_per_atom": -0.157, "static_dielectric_constant": 18.307, "refractive_index": 3.364, "tauc_gap_ev": 1.187, "bulk_modulus_gpa": 16.944, "shear_modulus_gpa": 8.577, "electronic_dielectric_constant": 11.442, "hse06_gap_between_levels_at_gamma_ev": 0.859, "failures": [], "structure_from_the_learned_potential": {"cubic_cell_side_angstrom": 14.315, "positions_angstrom": {"Ge": [[10.077, 0.319, 12.95], [0.235, 7.817, 8.704], [2.534, 3.385, 4.477], [10.071, 11.202, 14.159], [7.206, 9.91, 6.156], [11.629, 13.57, 7.514], [3.006, 3.747, 0.611], [7.819, 5.183, 6.355], [10.025, 6.941, 4.799], [0.297, 9.254, 3.856], [1.426, 5.594, 6.114], [9.06, 4.181, 2.767], [1.452, 11.278, 3.061], [13.906, 10.347, 0.365], [1.013, 10.481, 7.786], [8.386, 13.684, 1.617], [11.404, 3.909, 12.717], [0.128, 1.898, 6.696], [10.278, 6.639, 14.308], [12.258, 7.365, 11.489], [3.127, 13.256, 10.02], [0.788, 12.556, 6.479]], "Sb": [[5.927, 2.869, 4.144], [13.072, 4.389, 9.456], [8.062, 12.191, 8.718], [2.581, 13.067, 13.47], [3.004, 9.07, 6.412], [5.649, 5.283, 13.333], [5.262, 4.205, 8.107], [14.104, 3.342, 1.892], [12.803, 0.711, 11.035], [7.498, 7.765, 9.382], [5.901, 12.382, 3.516], [6.164, 14.209, 12.379], [14.203, 1.314, 3.953], [10.499, 9.58, 4.606], [8.238, 1.723, 8.16], [13.026, 9.297, 6.031], [2.781, 8.524, 0.628], [13.574, 10.65, 9.912], [4.377, 8.985, 11.264], [8.29, 9.272, 0.285], [11.502, 3.602, 5.576], [6.075, 2.946, 11.563]], "Se": [[9.146, 12.526, 12.372], [1.475, 1.928, 0.423], [3.017, 5.222, 13.07], [3.456, 10.733, 1.905], [2.298, 12.802, 4.638], [6.158, 11.873, 6.968], [1.433, 0.161, 7.712], [12.798, 12.629, 5.641], [0.197, 6.218, 10.609], [5.404, 6.607, 10.454], [6.224, 7.935, 7.059], [14.218, 12.369, 1.584], [10.445, 12.528, 1.804], [11.335, 5.353, 3.458], [7.744, 14.248, 3.814], [7.862, 6.179, 3.97], [6.507, 14.172, 9.619], [3.031, 10.962, 9.022], [10.169, 1.543, 10.926], [1.158, 3.679, 7.971], [12.479, 5.88, 13.989], [9.435, 9.893, 7.001], [8.695, 1.333, 0.309], [8.811, 4.847, 0.357], [9.346, 13.623, 6.788], [4.48, 4.872, 4.892], [7.534, 4.069, 9.559], [5.317, 3.504, 1.015], [11.614, 12.41, 9.593], [11.621, 1.559, 3.969], [6.529, 12.34, 0.944], [9.981, 6.164, 7.06], [12.348, 0.185, 13.564], [9.257, 7.903, 12.547], [5.092, 8.665, 13.768], [3.872, 1.024, 12.874], [1.875, 4.869, 2.461], [7.108, 10.029, 3.79], [12.01, 8.745, 9.157], [13.757, 3.146, 11.662], [5.898, 1.876, 6.814], [10.779, 5.419, 10.754], [6.734, 9.967, 10.605], [12.134, 10.47, 13.141], [3.918, 1.456, 3.498], [9.001, 2.943, 5.736], [10.232, 8.262, 1.712], [12.214, 1.589, 7.851], [0.987, 13.226, 11.432], [4.011, 2.919, 10.034], [2.731, 6.89, 7.833], [13.486, 6.664, 6.698], [13.763, 8.428, 1.79], [4.493, 12.006, 11.997], [1.394, 9.861, 13.14], [2.128, 7.812, 4.26]]}}, "structure_relaxed_by_dft": {"cubic_cell_side_angstrom": 14.287, "positions_angstrom": {"Ge": [[10.133, 0.346, 13.015], [0.465, 8.044, 8.814], [2.526, 3.085, 4.486], [10.027, 11.086, 14.099], [7.134, 9.791, 6.003], [11.481, 13.69, 7.564], [3.018, 3.936, 0.775], [7.801, 5.129, 6.396], [10.097, 6.875, 4.802], [0.374, 9.154, 3.916], [1.754, 5.839, 6.28], [9.204, 4.088, 2.862], [1.362, 11.172, 2.942], [13.783, 9.984, 0.374], [0.933, 10.868, 7.622], [8.325, 13.515, 1.628], [11.589, 3.878, 12.503], [0.389, 2.414, 5.738], [10.246, 6.554, 14.194], [12.057, 7.275, 11.332], [3.089, 13.484, 9.93], [0.675, 12.917, 6.314]], "Sb": [[5.939, 2.649, 4.51], [13.659, 4.413, 9.279], [7.99, 11.948, 8.662], [2.56, 13.253, 13.541], [3.073, 9.562, 6.394], [5.783, 5.36, 13.449], [4.769, 4.478, 8.882], [13.944, 3.186, 1.647], [12.828, 0.763, 10.965], [7.81, 8.159, 9.035], [5.785, 12.162, 3.434], [6.251, 13.912, 12.365], [13.889, 0.982, 3.454], [10.618, 9.491, 4.488], [8.059, 1.57, 8.136], [12.997, 9.399, 6.123], [2.786, 8.407, 0.597], [13.52, 10.595, 9.728], [4.135, 8.586, 11.028], [8.201, 9.16, 0.208], [11.531, 3.356, 5.804], [6.245, 2.857, 11.829]], "Se": [[9.281, 12.507, 12.311], [1.59, 2.103, 0.219], [3.112, 5.458, 13.249], [3.355, 10.801, 1.681], [2.167, 12.81, 4.44], [6.078, 11.729, 6.888], [1.359, 0.667, 7.248], [12.631, 12.73, 5.653], [0.254, 6.456, 10.666], [5.568, 6.436, 10.614], [6.221, 7.812, 6.967], [14.025, 12.095, 1.445], [10.405, 12.375, 1.791], [11.399, 5.26, 3.524], [7.623, 14.059, 3.799], [7.937, 6.135, 3.975], [6.39, 14.067, 9.644], [2.854, 11.122, 9.078], [10.136, 1.682, 11.092], [1.779, 4.054, 8.209], [12.523, 6.137, 13.709], [9.344, 9.751, 6.952], [8.623, 1.217, 0.371], [9.023, 4.598, 0.345], [9.244, 13.498, 6.772], [4.235, 4.594, 5.224], [7.348, 3.917, 9.636], [5.293, 3.755, 1.299], [11.582, 12.545, 9.639], [11.388, 1.546, 3.923], [6.501, 12.166, 0.874], [9.984, 6.118, 7.064], [12.429, 0.223, 13.551], [9.032, 7.682, 12.465], [4.942, 8.837, 13.489], [4.291, 0.954, 13.525], [1.642, 4.713, 2.672], [7.034, 9.862, 3.621], [11.789, 8.958, 8.849], [14.026, 3.151, 11.532], [5.782, 1.419, 6.83], [10.881, 5.221, 10.529], [6.392, 9.889, 10.389], [12.014, 10.19, 13.105], [3.914, 1.368, 3.513], [8.951, 2.861, 5.763], [10.113, 8.139, 1.663], [11.944, 1.67, 7.997], [0.98, 13.43, 11.454], [3.957, 2.8, 10.63], [2.846, 7.442, 7.974], [13.674, 6.859, 6.857], [13.742, 8.145, 1.928], [4.285, 12.117, 11.879], [1.223, 9.472, 13.072], [2.437, 7.994, 4.31]]}}, "run_times": ["melt and quench on a learned NEP in LAMMPS, and an anneal on PET-MAD-S 1.6, 6 runs (100 atoms): 893 to 1,060 s each on 4 vCPUs (AMD EPYC).", "r²SCAN+rVV10 relaxation in VASP, 6 runs (100 atoms): 903 to 1,868 s each on 16 vCPUs (AMD EPYC, Intel Xeon).", "r²SCAN response to a field in VASP, 3 runs (100 atoms): 1,126 to 2,751 s each on 16 vCPUs (AMD EPYC, Intel Xeon).", "r²SCAN+rVV10 force constants in VASP, 3 runs (100 atoms): 481 to 722 s each on 16 vCPUs (AMD EPYC, Intel Xeon).", "r²SCAN+rVV10 elastic constants in VASP, 6 runs (100 atoms): 757 to 1,935 s each on 16 vCPUs (AMD EPYC, Intel Xeon).", "HSE06 levels in VASP, 4 runs (100 atoms): 138 to 238 s each on 16 vCPUs (AMD EPYC, Intel Xeon).", "r²SCAN optical spectrum in VASP, 4 runs (100 atoms): 367 to 634 s each on 16 vCPUs (AMD EPYC).", "r²SCAN response to a field in VASP, with no result: 4,478 s on 16 vCPUs (AMD EPYC)."]}